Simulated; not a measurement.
{"formula": "ZrCoBC", "space_group": "P4/nmm", "property": "relaxed structure and formation energy", "method": {"name": "r²SCAN", "program": "dft", "known_error": "On magnetic metals in our tests, it missed measured formation enthalpies by 0.08 eV per atom and volumes by 2% on average. Its competing phases and elements may have used any of our builds. Put on one zero, their energies agreed within 0.13 meV per atom in nine of ten, but about one magnetic run in fifty ended in another state."}, "notes": ["A learned potential took the relaxation's first steps, and DFT finished it. No distortion of lower symmetry was looked for, except any that an order of spins or orbitals brings, so the crystal may be unstable against one.", "The hull is built from a list of measured and predicted phases of these elements, in the same method. Most of those were relaxed by a learned potential and then loosely by DFT, which in a few left the potential's cell as it was.", "In our tests the cohesive energies of 22 transition metals missed by 0.4 eV per atom on average, and a compound carries its elements' errors in proportion.", "The states at the Fermi level are averaged over about 0.1 eV.", "Our list of phases has no other structure of this formula, so none was compared.", "r²SCAN puts the magnetic metals Cr, Fe and Co too low in energy beside many of their compounds, so one that has been made can seem unstable, most of all where that element is among its competing phases. In our tests, the formation energies of CoSb, Co₂P, Zr₂Co, HfCo₂, FeGe, FeSi and Cr₃Si lay about 0.1 to 0.2 eV per atom above measured ones, but those of Pt's alloys with Cr or Fe (CrPt₃, FePt, FePt₃ and Fe₃Pt) lay about as far below."], "caution": "Some of these results are doubtful; see the notes after them.", "values": {"formation_energy_eV_per_atom": -0.633, "energy_above_hull_meV_per_atom": 17, "cohesive_energy_eV_per_atom": 6.69, "band_gap_eV": 0.0, "states_at_fermi_level_per_eV_per_atom": 0.23, "unenhanced_sommerfeld_coefficient_mJ_per_K2_per_mol_of_atoms": 0.55, "density_g_per_cm3": 6.81, "volume_Å3_per_atom": 10.54, "magnetic_order": "ferromagnetic", "kind_of_order_is_decided_in_this_method": false, "net_moment_μB_per_formula_unit": 0.1, "dimensions_of_bonding": 3, "is_polar": false, "nearest_neighbours_Å": {"B–C": 1.56, "Co–B": 2.02, "Zr–C": 2.22}, "neighbours": {"Zr": "5 C (1 at 2.22 and 4 at 2.39 Å), 4 B at 2.77 Å, 4 Co at 3.03 Å and 8 Zr at 3.37 Å", "Co": "4 B at 2.02 Å, 4 Co at 2.38 Å and 4 Zr at 3.03 Å [CoB₄ tetrahedron]", "B": "1 C at 1.56 Å and 4 Co at 2.02 Å", "C": "1 B at 1.56 Å and 5 Zr (1 at 2.22 and 4 at 2.39 Å)"}, "lowest_mixture_of_other_formulas": [{"formula": "ZrB2", "space_group": "P6/mmm", "share_of_atoms": 0.375, "formation_energy_eV_per_atom": -1.063, "structure_is_from": "the Materials Project"}, {"formula": "ZrC", "space_group": "Fm-3m", "share_of_atoms": 0.25, "formation_energy_eV_per_atom": -1.003, "structure_is_from": "the Materials Project"}, {"formula": "Co", "share_of_atoms": 0.25}, {"formula": "C", "share_of_atoms": 0.125}], "energy_above_that_mixture_meV_per_atom": 17}, "structure": {"origin_choice": 2, "cell": {"a": 3.373, "c": 7.413}, "sites": [["Zr", "2c", 0.25, 0.25, 0.3395], ["Co", "2a", 0.75, 0.25, 0], ["B", "2c", 0.25, 0.25, 0.8496], ["C", "2c", 0.25, 0.25, 0.6388]], "relaxed_in": "r²SCAN", "before_relaxation": {"source": "a calculated one from the Alexandria database", "space_group": "P4/nmm", "origin_choice": 2, "cell": {"a": 3.396, "c": 7.442}, "sites": [["Zr", "2c", 0.25, 0.25, 0.3401], ["Co", "2a", 0.75, 0.25, 0], ["B", "2c", 0.25, 0.25, 0.8482], ["C", "2c", 0.25, 0.25, 0.6388]]}}, "notes_on_the_results": {"notes": ["Through its 5 C, Zr shares edges with 8 Zr, and corners with 4 Zr (Zr–C–Zr 172°). That count leaves out Co and B.", "The formation energy is relative to ω-Zr (lower in r²SCAN than its usual form), ferromagnetic fcc Co (lower in r²SCAN than its usual form), α-rhombohedral B and graphite.", "The magnetic order is undecided, since the lowest states are too close to rank with confidence. DFT often gives a metal weak moments that the real one lacks, so this one's may not be real.", "It has no gap, as the valence and conduction bands overlap, by at least 0.69 eV."]}, "run_times": {"relaxation_and_ground_state": ["The learned potential PET-OMat, first guess at the structure, which DFT may not use (8 atoms): 11 s on 4 vCPUs (AMD EPYC).", "r²SCAN single point, 10 runs: from 8 s (8 atoms, 384 k-points, light settings) to 60 s (16 atoms, 256 k-points, spin-polarised, light settings) on 4 vCPUs (Intel Xeon), summing to 3.8 min.", "r²SCAN single point, 4 runs (16 atoms, spin-polarised, light settings): from 19 s (192 k-points) to 47 s (256 k-points) on 16 vCPUs (Intel Xeon), summing to 2.0 min.", "r²SCAN relaxation (8 atoms, 432 k-points, spin-polarised, 6 steps): 17 s on 16 vCPUs (Intel Xeon).", "r²SCAN single point with band energies, 2 runs (8 atoms, 1,024 k-points, spin-polarised): 7 s (bands at 228 k-points) and 34 s (bands at 745 k-points) on 16 vCPUs.", "r²SCAN single point with band energies, 2 runs (8 atoms, 1,024 k-points, spin-polarised): 30 s (bands at 11 k-points) and 33 s (bands at 20 k-points) on 4 vCPUs (Intel Xeon).", "Together these used 68 vCPU-minutes."]}}